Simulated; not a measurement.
{"formula": "Nb2Se", "space_group": "C2/m", "property": "shifts of the vibrations at Γ with pressure", "method": {"name": "harmonic modes at Γ, from force constants by perturbation theory in r²SCAN, in cells with 2% less and more volume, with the shape and atoms relaxed", "program": "The DFT code, with our own scripts for the modes and their slopes", "known_error": "In our only test on a metal, Sb, the slope was nearly twice the measured one, while in 14 insulators without moments, half of 62 measured slopes, all under 10 cm⁻¹ per GPa, were met within 0.4."}, "notes": ["A Grüneisen parameter is −d ln ν/d ln V, and a slope is that times the frequency over the bulk modulus, both at zero pressure and 0 K.", "In our tests, two codes' Grüneisen parameters differed by up to 0.15 for lines above 170 cm⁻¹, and mostly by up to 0.4 for those from 90 to 150, and none under 90 was compared. For a line near 90 cm⁻¹ that pressure softens fast, they were −5.9 and −4.4.", "In our tests on 20 non-magnetic metals in r²SCAN, 1.5 times the k-points along each axis changed the highest line's Grüneisen parameter by 3% or less in 18, and by 10 and 14% in the other two.", "The cell's angles change too, so the axes' changes needn't add up to the volume's.", "The k-points can move a metal's low modes far: in our tests a denser mesh raised one by half in one metal, and made a large imaginary one real in another."], "caution": "Some of these results are doubtful; see the notes after them.", "structure": {"cell": {"a": 14.044, "b": 3.434, "c": 9.35, "beta": 92.42}, "sites": [["Nb", "4i", 0.0849, 0, 0.3978], ["Nb", "4i", 0.2172, 0, 0.1221], ["Nb", "4i", 0.2565, 0, 0.6229], ["Nb", "4i", 0.4141, 0, 0.3546], ["Se", "4i", 0.1401, 0, 0.8594], ["Se", "4i", 0.4235, 0, 0.8148]], "relaxed_in": "r²SCAN", "starting_structure": "a measured one from the Crystallography Open Database"}, "values": {"highest_mode_slope_cm-1_per_GPa": 2.6, "highest_mode_gruneisen_parameter": 1.31, "least_gruneisen_parameter_of_modes_from_50_cm-1": 0.3, "modes": [{"frequency_cm-1": 73, "symmetry": "Bg", "allowed_in": "Raman", "gruneisen_parameter": 3.2, "slope_cm-1_per_GPa": 1.8, "kinetic_energy_and_motion": "Nb 73%, Se 27%"}, {"frequency_cm-1": 77, "symmetry": "Ag", "allowed_in": "Raman", "gruneisen_parameter": 0.3, "slope_cm-1_per_GPa": 0.2, "kinetic_energy_and_motion": "Nb 56%, Se 44%"}, {"frequency_cm-1": 99, "symmetry": "Ag", "allowed_in": "Raman", "gruneisen_parameter": 1.6, "slope_cm-1_per_GPa": 1.3, "kinetic_energy_and_motion": "Nb 57%, Se 43%"}, {"frequency_cm-1": 103, "symmetry": "Bu", "allowed_in": "infrared", "gruneisen_parameter": 1.3, "slope_cm-1_per_GPa": 1.1, "kinetic_energy_and_motion": "Nb 71%, Se 29%"}, {"frequency_cm-1": 126, "symmetry": "Au", "allowed_in": "infrared", "gruneisen_parameter": 3.0, "slope_cm-1_per_GPa": 3.0, "kinetic_energy_and_motion": "Nb 79%, Se 21%"}, {"frequency_cm-1": 127, "symmetry": "Bu", "allowed_in": "infrared", "gruneisen_parameter": 0.8, "slope_cm-1_per_GPa": 0.8, "kinetic_energy_and_motion": "Nb 52%, Se 48%"}, {"frequency_cm-1": 131, "symmetry": "Bg", "allowed_in": "Raman", "gruneisen_parameter": 1.9, "slope_cm-1_per_GPa": 2.0, "kinetic_energy_and_motion": "Nb 58%, Se 42%"}, {"frequency_cm-1": 134, "symmetry": "Ag", "allowed_in": "Raman", "gruneisen_parameter": 2.2, "slope_cm-1_per_GPa": 2.3, "kinetic_energy_and_motion": "Nb 70%, Se 30%"}, {"frequency_cm-1": 134, "symmetry": "Au", "allowed_in": "infrared", "gruneisen_parameter": 2.0, "slope_cm-1_per_GPa": 2.1, "kinetic_energy_and_motion": "Nb 58%, Se 42%"}, {"frequency_cm-1": 141, "symmetry": "Ag", "allowed_in": "Raman", "gruneisen_parameter": 1.2, "slope_cm-1_per_GPa": 1.4, "kinetic_energy_and_motion": "Nb 77%, Se 23%"}, {"frequency_cm-1": 143, "symmetry": "Bg", "allowed_in": "Raman", "gruneisen_parameter": 2.7, "slope_cm-1_per_GPa": 3.0, "kinetic_energy_and_motion": "Se 57%, Nb 43%"}, {"frequency_cm-1": 151, "symmetry": "Bu", "allowed_in": "infrared", "gruneisen_parameter": 2.2, "slope_cm-1_per_GPa": 2.6, "kinetic_energy_and_motion": "Nb 83%, Se 17%"}, {"frequency_cm-1": 158, "symmetry": "Au", "allowed_in": "infrared", "gruneisen_parameter": 1.8, "slope_cm-1_per_GPa": 2.3, "kinetic_energy_and_motion": "Nb 84%, Se 16%"}, {"frequency_cm-1": 163, "symmetry": "Bu", "allowed_in": "infrared", "gruneisen_parameter": 2.0, "slope_cm-1_per_GPa": 2.6, "kinetic_energy_and_motion": "Nb 73%, Se 27%"}, {"frequency_cm-1": 164, "symmetry": "Ag", "allowed_in": "Raman", "gruneisen_parameter": 2.2, "slope_cm-1_per_GPa": 2.8, "kinetic_energy_and_motion": "Nb 64%, Se 36%"}, {"frequency_cm-1": 170, "symmetry": "Ag", "allowed_in": "Raman", "gruneisen_parameter": 1.4, "slope_cm-1_per_GPa": 1.9, "kinetic_energy_and_motion": "Nb 65%, Se 35%"}, {"frequency_cm-1": 174, "symmetry": "Bu", "allowed_in": "infrared", "gruneisen_parameter": 1.97, "slope_cm-1_per_GPa": 2.7, "kinetic_energy_and_motion": "Nb 73%, Se 27%"}, {"frequency_cm-1": 178, "symmetry": "Bg", "allowed_in": "Raman", "gruneisen_parameter": 1.47, "slope_cm-1_per_GPa": 2.0, "kinetic_energy_and_motion": "Nb 86%"}, {"frequency_cm-1": 192, "symmetry": "Ag", "allowed_in": "Raman", "gruneisen_parameter": 2.1, "slope_cm-1_per_GPa": 3.1, "kinetic_energy_and_motion": "Nb 64%, Se 36%; stretches Nb–Se"}, {"frequency_cm-1": 195, "symmetry": "Au", "allowed_in": "infrared", "gruneisen_parameter": 1.55, "slope_cm-1_per_GPa": 2.4, "kinetic_energy_and_motion": "Se 50%, Nb 50%; stretches Nb–Se"}, {"frequency_cm-1": 205, "symmetry": "Ag", "allowed_in": "Raman", "gruneisen_parameter": 2.1, "slope_cm-1_per_GPa": 3.4, "kinetic_energy_and_motion": "Nb 72%, Se 28%; stretches Nb–Se"}, {"frequency_cm-1": 205, "symmetry": "Bg", "allowed_in": "Raman", "gruneisen_parameter": 1.37, "slope_cm-1_per_GPa": 2.2, "kinetic_energy_and_motion": "Nb 76%, Se 24%; stretches Nb–Se"}, {"frequency_cm-1": 206, "symmetry": "Bu", "allowed_in": "infrared", "gruneisen_parameter": 1.48, "slope_cm-1_per_GPa": 2.4, "kinetic_energy_and_motion": "Se 51%, Nb 49%; stretches Nb–Se"}, {"frequency_cm-1": 211, "symmetry": "Au", "allowed_in": "infrared", "gruneisen_parameter": 1.55, "slope_cm-1_per_GPa": 2.5, "kinetic_energy_and_motion": "Nb 58%, Se 42%; stretches Nb–Se"}, {"frequency_cm-1": 212, "symmetry": "Bg", "allowed_in": "Raman", "gruneisen_parameter": 1.62, "slope_cm-1_per_GPa": 2.7, "kinetic_energy_and_motion": "Nb 63%, Se 37%; stretches Nb–Se"}, {"frequency_cm-1": 214, "symmetry": "Bu", "allowed_in": "infrared", "gruneisen_parameter": 1.33, "slope_cm-1_per_GPa": 2.2, "kinetic_energy_and_motion": "Nb 59%, Se 41%; stretches Nb–Se"}, {"frequency_cm-1": 218, "symmetry": "Ag", "allowed_in": "Raman", "gruneisen_parameter": 1.59, "slope_cm-1_per_GPa": 2.7, "kinetic_energy_and_motion": "Nb 66%, Se 34%; stretches Nb–Se"}, {"frequency_cm-1": 231, "symmetry": "Bu", "allowed_in": "infrared", "gruneisen_parameter": 1.24, "slope_cm-1_per_GPa": 2.2, "kinetic_energy_and_motion": "Nb 77%, Se 23%; stretches Nb–Se"}, {"frequency_cm-1": 232, "symmetry": "Ag", "allowed_in": "Raman", "gruneisen_parameter": 1.64, "slope_cm-1_per_GPa": 3.0, "kinetic_energy_and_motion": "Nb 67%, Se 33%; stretches Nb–Se"}, {"frequency_cm-1": 236, "symmetry": "Ag", "allowed_in": "Raman", "gruneisen_parameter": 1.18, "slope_cm-1_per_GPa": 2.2, "kinetic_energy_and_motion": "Nb 77%, Se 23%; stretches Nb–Se"}, {"frequency_cm-1": 239, "symmetry": "Bu", "allowed_in": "infrared", "gruneisen_parameter": 1.99, "slope_cm-1_per_GPa": 3.7, "kinetic_energy_and_motion": "Nb 64%, Se 36%; stretches Nb–Se"}, {"frequency_cm-1": 245, "symmetry": "Ag", "allowed_in": "Raman", "gruneisen_parameter": 1.8, "slope_cm-1_per_GPa": 3.5, "kinetic_energy_and_motion": "Nb 63%, Se 37%; stretches Nb–Se"}, {"frequency_cm-1": 252, "symmetry": "Bu", "allowed_in": "infrared", "gruneisen_parameter": 1.31, "slope_cm-1_per_GPa": 2.6, "kinetic_energy_and_motion": "Nb 58%, Se 42%; stretches Nb–Se"}], "bulk_modulus_GPa": 128, "percent_change_of_axes_for_1_percent_of_volume": {"a": 0.38, "b": 0.3, "c": 0.32}}, "ground_state": {"method": "r²SCAN", "program": "dft", "energy_above_hull_meV_per_atom": 0, "magnetic_order": "none"}, "notes_on_the_results": {"notes": ["If it's really a metal, free electrons largely hide the infrared lines.", "A separate calculation of its harmonic spectrum, by frozen waves, found no imaginary mode at its own wavevectors."]}, "run_times": {"this_property": ["r²SCAN relaxation in a fixed cell, 9 runs (12 atoms, 432 k-points): from 28 s (3 steps) to 55 s (6 steps) on 16 vCPUs (AMD EPYC), summing to 5.6 min.", "r²SCAN DFPT Γ-point phonons with their ground state, 3 runs (12 atoms, 432 k-points): 68 to 76 min each on 16 vCPUs (AMD EPYC), summing to 3.6 h.", "Together these used 59 vCPU-hours."]}}